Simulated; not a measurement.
{"formula": "La2NiS", "space_group": "Cmcm", "property": "electric field gradients and quadrupole couplings", "method": {"name": "r²SCAN", "program": "our DFT code", "known_error": "In our tests on 74 crystals, 83 quadrupole couplings of various elements lay typically 10% from the measured ones, and within 25% four times in five, though small ones can be far off."}, "notes": ["The gradients are for atoms at rest. Vzz is the tensor's principal value of largest size. A coupling is the size of eQVzz/h, for the isotope's tabulated quadrupole moment Q (Stone, IAEA, INDC(NDS)-0833, 2021). A site's number counts its element's sites in the structure's order.", "The gradient at Ni is less sure than the known error says. In our repeats of gradients over 0.3 × 10²¹ V/m² that passed our other checks, our DFT code's and VASP's sizes differed by over a quarter at 17 of 48 sites of Ni and 12 of 44 of Ir, against 4% of all others."], "caution": "Some of these results are doubtful; see the notes after them.", "structure": {"cell": {"a": 3.999, "b": 23.523, "c": 4.216}, "sites": [["La", "4c", 0, 0.0631, 0.25], ["La", "4c", 0, 0.3134, 0.25], ["Ni", "4c", 0, 0.4675, 0.25], ["S", "4c", 0, 0.1889, 0.25]], "relaxed_in": "r²SCAN", "starting_structure": "a calculated one from the Alexandria database"}, "values": {"sites": {"La1": {"Vzz_1e21_V_per_m2": 1.76, "asymmetry": 0.99, "isotope": "139La", "quadrupole_coupling_size_MHz": 8.77, "highest_NQR_line_MHz": 1.68}, "La2": {"Vzz_1e21_V_per_m2": 4.04, "asymmetry": 0.63, "Vzz_axis": "along b (towards a neighbouring S)", "isotope": "139La", "quadrupole_coupling_size_MHz": 20.1, "highest_NQR_line_MHz": 4.13}, "Ni": {"Vzz_1e21_V_per_m2": 5.07, "asymmetry": 0.14, "isotope": "61Ni", "quadrupole_coupling_size_MHz": 19.8, "highest_NQR_line_MHz": 9.95}, "S": {"Vzz_1e21_V_per_m2": 0.77, "asymmetry": 0.66, "isotope": "33S", "quadrupole_coupling_size_MHz": 1.29, "highest_NQR_line_MHz": 0.69}}}, "ground_state": {"method": "r²SCAN", "program": "our DFT code", "energy_above_hull_meV_per_atom": 48, "magnetic_order": "none"}, "notes_on_the_results": {"notes": ["At Ni and S, a coarser mesh of k-points may change the gradient by up to a quarter, or by 0.04 × 10²¹ V/m² where it is small.", "Where the asymmetry is near 1, Vzz's sign and axis say little."]}, "run_times": {"this_property": ["Our DFT code, r²SCAN single point with electric field gradients, 2 runs (8 atoms): 20 s (1,296 k-points) and 31 s (2,340 k-points) on 16 vCPUs (AMD EPYC)."]}}